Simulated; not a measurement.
{"fragment": "Mo(PF3)6", "formula": "MoP6F18", "face": "β-Mo₂N(001)", "about": "Part of a network of reactions for the thermal atomic layer deposition of Mo2N on itself. The slab was cut from the crystal at rev-vdW-DF2's lattice (a = 4.244, c = 7.987 Å), and is 10.3 Å thick, with its lowest 67% of atoms held and Mo and N outermost. In rev-vdW-DF2 it had the lowest surface energy of 12 endings with the film's own formula, of 8 low-index faces that aren't polar, each in its smallest cell. In rev-vdW-DF2's tests of this slab with Cl, CO and an adatom, a finer k-mesh than the energies' moved an energy of adsorption by up to 0.03 eV (1.3%), a wider cell (where the site was the same) by 0.01 eV (0.4%), and more held layers by 0.01 eV (0.6%), where the percentages are of those energies' mean size. In rev-vdW-DF2 3.5% of the bulk crystal's phonon modes are imaginary, down to 125i cm⁻¹, so it may distort, though this slab didn't. By that functional's static energies this ending would take up more N wherever the film is stable, so a lone fragment here binds to a face that would probably be partly covered. Vibrations are taken on a rigid slab, so by the reduced mass the stretch of a bond to one of its N, other than H's, can be a quarter or more too low. The film is taken to be this form of the crystal, though it may grow in another, or be amorphous.", "method": "Plane-wave PAW DFT. rev-vdW-DF2 made the structures and vibrations, from starts that learned potentials proposed, and r²SCAN+rVV10, optB88-vdW and RPBE are single points on those structures. optB88-vdW is close kin to rev-vdW-DF2, so their agreement shows little, and RPBE has no dispersion, so it binds large fragments too weakly. A star marks what is adsorbed. Each fragment is alone in its cell on a clean face, where a film that grows is crowded and rough. Energies are electronic, with no zero-point energy unless they say so. The slab is Mo108N54, with its lowest 108 atoms held, in a cell of 1.62 nm² by 32.5 Å, with a dipole correction. Its k-mesh is 2×2 shifted for structures and 2×2 shifted for energies, which are extrapolated from a Gaussian smearing of 0.2 eV. Each energy had a search for lower electronic states. rev-vdW-DF2's also tested for a magnet, and the other methods have spin only where it found one. Free molecules and solids were relaxed in rev-vdW-DF2 too, in cells and meshes of their own, and each method has one cutoff for them and the slab. Atoms count as bonded within 1.22 times the sum of their covalent radii plus 0.1 Å, and hollows of different stacking aren't told apart. Wavenumbers are with the slab held still, so by the reduced mass the stretch of a bond to one of its atoms is too low, by up to about half where that atom is much the lighter.", "search": "The learned potential PET-MAD relaxed 112 starts, which were made by bringing the free molecule down onto the face, so a form that lies behind a barrier isn't among them. It then tried 96 changes to the lowest. Another learned potential relaxed 144 more starts. DFT relaxed 4 of the proposed structures. Its metal stayed off the slab. ", "known_errors": ["Against 9 binding energies of H, O and small molecules on Ru, Rh and Ir, derived from measurements, the mean absolute error was 0.33 eV (29% of the mean size) in rev-vdW-DF2, 0.49 (43%) in r²SCAN+rVV10, 0.33 (29%) in optB88-vdW and 0.29 (25%) in RPBE. In rev-vdW-DF2, all of them were too strong. RPBE's error is mostly that of NH₃ and two alkanes, which it binds too weakly or not at all. In rev-vdW-DF2, 7 differences between them of over 0.2 eV (0.61 on average) were 25% off, and 100% had the right sign. So rev-vdW-DF2 missed our pass mark (0.2 eV and 25%, with differences under 50% off and 85% right in sign). Trends between faces are barely tested. No measured case had a halogen, a precursor or a large ligand, or was on Mo or a compound.", "In all 26 whole reactions that were checked against tabulated enthalpies (of metal halides, carbonyls and RuO₄), all four methods put the way from the gaseous precursor to the film too far uphill, by a mean 1.6 to 1.9 eV a molecule (47% to 57% of the mean size). Their spread doesn't show this error, and how it's shared among the steps is unknown.", "A random 75 early fragments were searched again, about three times as hard and from another seed. In rev-vdW-DF2 that found a state over 0.1 eV lower (3% of a mean formation energy) in 6 of them, by at most 0.8 eV. The larger ones among them had had about 50 to 65 starts on PET-MAD, where later ones have 112."], "adsorption_energy_eV": {"reaction": "Mo(PF3)6(g) → Mo(PF3)6*", "rev-vdW-DF2": -0.58, "r²SCAN+rVV10": -0.91, "optB88-vdW": -0.82, "RPBE": 0.47, "range": "1.38 eV, 199% of their mean size (0.33 eV without RPBE)", "signs": "differ, but only by RPBE's"}, "formation_energy_eV": {"reaction": "Mo(solid) + 18 HF(g) + 6 PH3(g) → Mo(PF3)6* + 18 H2(g)", "rev-vdW-DF2": -12.04, "r²SCAN+rVV10": -13.65, "optB88-vdW": -13.22, "RPBE": -7.46, "range": "6.19 eV, 53% of their mean size (1.61 eV without RPBE)", "signs": "agree"}, "desorption": {"about": "Whole, by detailed balance with an ideal gas, assuming that every collision sticks with no barrier, on 15 sites a nm². It may react sooner. The adsorbate's atoms vibrate harmonically on a rigid slab, with imaginary modes and those under 50 cm⁻¹ raised to that, which understates the entropy of what is loosely bound.", "°C": [200, 300, 400], "rev-vdW-DF2_zero_point_change_on_adsorbing_eV": 0.01, "free_energy_of_adsorption_at_10_Pa_eV": {"rev-vdW-DF2": [0.79, 1.07, 1.33], "r²SCAN+rVV10": [0.46, 0.74, 1.01], "optB88-vdW": [0.55, 0.82, 1.09]}, "log10_rate_constant_per_s": {"rev-vdW-DF2": [12.0, 12.8, 13.4], "r²SCAN+rVV10": [8.5, 9.9, 11.0], "optB88-vdW": [9.4, 10.7, 11.6], "range": [3.5, 2.9, 2.4]}, "unbound_at_this_structure_or_too_weakly_bound_for_a_rate_in": ["RPBE"]}, "in_rev-vdW-DF2": {"bonded": "no bond to the slab", "bonds_to_the_slab_Å": "none, and the nearest contact is 2.64 Å", "own_bonds_Å": {"Mo1–P3": 2.37, "F2–P3": 1.58, "P3–F4": 1.58, "P3–F5": 1.58, "Mo1–P7": 2.37, "F6–P7": 1.58, "P7–F8": 1.58, "P7–F9": 1.57, "Mo1–P11": 2.36, "F10–P11": 1.57, "P11–F12": 1.57, "P11–F13": 1.6, "Mo1–P15": 2.37, "F14–P15": 1.57, "P15–F16": 1.58, "P15–F17": 1.58, "Mo1–P19": 2.36, "F18–P19": 1.58, "P19–F20": 1.58, "P19–F21": 1.59, "Mo1–P23": 2.36, "F22–P23": 1.58, "P23–F24": 1.58, "P23–F25": 1.58}, "bader_charge_e": -0.17, "bader_charges_e": {"Mo1": 0.62, "F2": -0.79, "P3": 2.27, "F4": -0.82, "F5": -0.8, "F6": -0.79, "P7": 2.27, "F8": -0.79, "F9": -0.79, "F10": -0.79, "P11": 2.24, "F12": -0.8, "F13": -0.83, "F14": -0.79, "P15": 2.27, "F16": -0.79, "F17": -0.79, "F18": -0.79, "P19": 2.23, "F20": -0.82, "F21": -0.82, "F22": -0.79, "P23": 2.26, "F24": -0.79, "F25": -0.79}, "work_function_eV": {"clean": 4.16, "with_it": 3.75}, "largest_move_of_a_slab_atom_Å": 0.02, "wavenumbers_cm-1": "11 13 15 17 19 21 24 25 28 36 39 52 54 56 60 70 74 76 81 86 88 166 167 169 192 194 195 197 198 199 200 201 202 211 211 213 313 315 316 336 340 343 350 355 355 358 361 362 401 402 403 460 462 473 478 479 503 733 760 787 794 801 803 810 813 819 823 828 831 839 843 852 857 861 903", "structure_Å": "Mo1 0.00 0.00 5.18; F2 3.33 -0.71 4.72; P3 2.08 -0.03 4.04; F4 2.21 -0.72 2.62; F5 2.75 1.35 3.67; F6 1.29 -3.13 5.51; P7 0.67 -1.95 6.35; F8 1.78 -1.87 7.46; F9 -0.39 -2.79 7.16; F10 -0.27 3.33 4.28; P11 -0.62 1.85 3.86; F12 -2.14 2.09 3.48; F13 -0.03 1.93 2.38; F14 0.65 2.87 6.99; P15 0.99 1.33 6.87; F16 0.70 0.94 8.37; F17 2.56 1.44 6.98; F18 -1.93 -2.63 4.22; P19 -1.07 -1.44 3.65; F20 -2.17 -0.86 2.65; F21 -0.24 -2.29 2.60; F22 -3.40 -0.23 5.68; P23 -2.04 0.21 6.36; F24 -2.48 1.65 6.81; F25 -2.24 -0.52 7.74"}, "run_times": ["a search for a fragment's poses with the learned potential PET-MAD (187 atoms): 2,480 s on 16 vCPUs (Intel Xeon).", "relaxations with a learned potential, and not DFT (187 atoms): 43 s on one shared H100.", "rev-vdW-DF2 relaxation of a slab, 5 runs (162 to 187 atoms): 446 to 3,969 s each on 16 vCPUs (AMD EPYC, Intel Xeon).", "rev-vdW-DF2 single point on a slab, with a search for lower electronic states, 3 runs (162 to 187 atoms): 309 to 2,499 s each on 16 vCPUs (AMD EPYC, Intel Xeon).", "r²SCAN+rVV10 single point on a slab, with a search for lower electronic states, 2 runs (162 to 187 atoms): 1,123 to 1,518 s each on 16 vCPUs (Intel Xeon).", "optB88-vdW single point on a slab, with a search for lower electronic states, 2 runs (162 to 187 atoms): 107 to 168 s each on 16 vCPUs (AMD EPYC).", "RPBE single point on a slab, with a search for lower electronic states, 2 runs (162 to 187 atoms): 103 to 183 s each on 16 vCPUs (Intel Xeon).", "rev-vdW-DF2 force constants of an adsorbate by finite differences in the DFT code, 5 runs (187 atoms): 1,626 to 3,286 s each on 16 vCPUs (AMD EPYC, Intel Xeon)."]}